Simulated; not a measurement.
{"formula": "CuAlSe2", "space_group": "P-4m2", "property": "lattice thermal conductivity", "of": {"temperature_K": 300}, "method": {"name": "the phonons' Boltzmann equation with three-phonon, four-phonon and isotope scattering, and wave-like tunnelling between branches, on forces from r²SCAN+rVV10", "program": "The DFT code, phono3py 4.13 and FourPhonon 1.3, with our own scripts for the force constants", "known_error": "In our test of r²SCAN+rVV10 near 300 K on 14 crystals of layers or chains, and none of molecules, it was typically a factor of 1.4 from the measured value, and mostly too high."}, "notes": ["The crystal is taken as perfectly ordered, and any mixing of its elements on one kind of site, as in a solid solution, would usually lower the conductivity, and greatly if their masses differ widely.", "The conductivity is a mean over directions, for the perfect lattice as it is at 0 K, whether or not that survives to this temperature.", "The force constants were fitted to the forces in 128 randomly displaced supercells, with Born charges found by perturbation theory with r²SCAN.", "Across weak bonds the value is the least sure: in three layered crystals, other random supercells moved it by 11 to 24%, and the ratio of the best direction to the worst by up to 37%.", "The strongest bonds set the cubic forces' share, which says little of a loosely held atom.", "The carriers' medians are weighted by the heat that each mode carries, and that of the free path needn't be the product of the other two. These medians follow whichever modes still carry the heat, so more scattering can raise them.", "The carriers' speed along a direction is only its part that way, and the figures that name no direction are of the mean.", "Branches are counted from the lowest at each wavevector.", "The phonons' mesh has 3,757 wavevectors, and a listed mode's share of the heat is that of all its equivalent wavevectors together. The modes nearest Γ also stand for the longer waves that the mesh misses, so their shares, and those of the lowest frequencies, depend on the mesh. The four-phonon rates are sampled at random, so the lifetime and share of a mode that is scattered mostly that way can be far off.", "Tunnelling between branches is in the conductivity, and is left out of the shares of the heat and of the medians.", "Wavevectors q are in the reciprocal axes of the conventional cell.", "The remaining notes are on the crystal's structure and ground state.", "r²SCAN+rVV10 puts Cu's and Ag's filled d levels too high, so such a compound's gap is typically 0.6 to 1.1 eV too narrow, and can close."], "caution": "Some of these results are doubtful; see the notes after them.", "structure": {"cell": {"a": 3.868, "c": 5.691}, "sites": [["Cu", "1a", 0, 0, 0], ["Al", "1b", 0.5, 0.5, 0], ["Se", "2g", 0, 0.5, 0.2667]], "relaxed_in": "r²SCAN+rVV10", "starting_structure": "a calculated one from the Alexandria database"}, "values": {"conductivity_W_per_m_K": 2.0, "conductivity_by_axis_W_per_m_K": {"a": 2.6, "b": 2.6, "c": 0.7}, "isotopically_pure_conductivity_W_per_m_K": 2.0, "conductivity_in_100_nm_grains_W_per_m_K": 1.6, "conductivity_by_axis_within_one_100_nm_grain_W_per_m_K": {"a": 2.1, "b": 2.1, "c": 0.39}, "frequency_below_which_heat_is_carried_in_100_nm_grains_cm-1": {"50%": 46, "90%": 124}, "percent_of_heat_by_the_lowest_three_branches_in_100_nm_grains": 74, "lattice_thermal_diffusivity_mm2_per_s": 1.1, "isochoric_heat_capacity_MJ_per_m3_K": 1.81, "heat_carriers": {"median_free_path_nm": 11, "median_speed_km_per_s": 1.9, "median_lifetime_ps": 6.4, "percent_of_heat_capacity_that_carries_half_the_heat": 2.1}, "heat_carriers_along_the_best_direction": {"median_speed_km_per_s": 1.8, "median_lifetime_ps": 4.7, "percent_of_heat_capacity_that_carries_half_the_heat": 1.6}, "heat_carriers_along_the_worst_direction": {"median_speed_km_per_s": 1.3, "median_lifetime_ps": 40, "percent_of_heat_capacity_that_carries_half_the_heat": 0.06}, "frequency_below_which_heat_is_carried_cm-1": {"50%": 36, "90%": 95}, "percent_of_heat_by_frequency_cm-1": {"0 to 20": 17, "20 to 40": 36, "40 to 60": 19, "60 to 80": 13, "80 to 100": 5, "100 to 120": 2, "120 to 140": 1, "140 to 160": 1, "160 to 180": 1, "over 180": 5}, "percent_of_heat_by_branch": {"1": 25, "2": 35, "3": 20, "4": 8, "5": 6, "6": 1, "7 to 12": 5}, "modes_that_carry_the_most_heat": [{"branch": 3, "at": "q = (1/17, 0, 1/13)", "equivalent_wavevectors": 8, "frequency_cm-1": 26, "speed_km_per_s": 4.1, "lifetime_ps": 18, "percent_of_heat": 2.9}, {"branch": 3, "at": "q = (0, 0, 1/13)", "equivalent_wavevectors": 2, "frequency_cm-1": 11, "speed_km_per_s": 2.3, "lifetime_ps": 220, "percent_of_heat": 2.8}, {"branch": 2, "at": "q = (2/17, 1/17, 1/13)", "equivalent_wavevectors": 16, "frequency_cm-1": 28, "speed_km_per_s": 3.4, "lifetime_ps": 16, "percent_of_heat": 2.5}, {"branch": 3, "at": "q = (1/17, 0, 0)", "equivalent_wavevectors": 4, "frequency_cm-1": 24, "speed_km_per_s": 4.5, "lifetime_ps": 21, "percent_of_heat": 2.4}, {"branch": 2, "at": "q = (1/17, 0, 0)", "equivalent_wavevectors": 4, "frequency_cm-1": 9, "speed_km_per_s": 1.8, "lifetime_ps": 120, "percent_of_heat": 2.2}, {"branch": 2, "at": "q = (1/17, 0, 1/13)", "equivalent_wavevectors": 8, "frequency_cm-1": 12, "speed_km_per_s": 1.7, "lifetime_ps": 75, "percent_of_heat": 2.0}, {"branch": 2, "at": "q = (1/17, 1/17, 1/13)", "equivalent_wavevectors": 8, "frequency_cm-1": 24, "speed_km_per_s": 2.8, "lifetime_ps": 31, "percent_of_heat": 2.0}, {"branch": 2, "at": "q = (2/17, 1/17, 0)", "equivalent_wavevectors": 8, "frequency_cm-1": 27, "speed_km_per_s": 3.5, "lifetime_ps": 17, "percent_of_heat": 1.5}], "heat_capacity_weighted_anharmonic_linewidth_percent_of_frequency": 4.7, "that_linewidth_without_four_phonon_scattering_percent": 2.9, "cubic_forces_at_classical_thermal_displacements_percent_of_harmonic": 20, "four_phonon_percent_of_heat_carrying_phonons_scattering": 38, "tunnelling_percent_of_conductivity": 6}, "ground_state": {"method": "r²SCAN+rVV10", "program": "dft", "energy_above_hull_meV_per_atom": 100, "magnetic_order": "none"}, "notes_on_the_results": {"notes": ["The conductivity would be 81% higher without four-phonon scattering, and 5% lower in the relaxation-time approximation. The rise without four-phonon scattering is more than those collisions' share suggests, partly since it rests on modes with little other scattering, which are sampled coarsely.", "Our own correction for the longest sound waves, which phono3py's mesh samples poorly, gives 8% of the conductivity.", "The grains' walls are taken to scatter every phonon. The conductivity in grains includes 0.12 W/(m K) of tunnelling, which was calculated again with the walls' scattering added to the modes' widths. The values by axis within one grain include tunnelling.", "Tunnelling isn't calculated again for the mean values without four-phonon scattering and with one isotope of each element, but is held at 0.11 W/(m K).", "By the fitted force constants, the lowest optical mode at Γ is 52 cm⁻¹, moving the atoms mostly perpendicular to c, with 61% of its kinetic energy on Se and 33% on Cu; and the lowest mode of the waves that double the cell, at Z, is 31 cm⁻¹, moving the atoms mostly perpendicular to c, with 50% of its kinetic energy on Se and 44% on Cu. Under 40 cm⁻¹ the fit can be off by tens of cm⁻¹, and can hide a weak instability. A mode can be low because its atoms are heavy, so these shares needn't show which atom is held most loosely.", "At 300 K its phonons are strongly damped. Heat then also shifts their frequencies, which is left out, and can change the value by a third or more.", "A separate calculation of its harmonic spectrum, by frozen waves, found no imaginary mode at its own wavevectors.", "The remaining notes are on the crystal's structure and ground state.", "The crystal lies 100 meV per atom above another structure of this formula, a measured one (COD 1542202) in space group I-42d."]}, "run_times": {"this_property": ["Drawing of randomly displaced supercells: 1 s on 4 vCPUs (Intel Xeon).", "r²SCAN+rVV10 single point, 90 runs: from 11 s (20 atoms, 12 k-points) to 27 s (24 atoms, 12 k-points) on 4 vCPUs (AMD EPYC), summing to 28 min.", "r²SCAN+rVV10 single point, 42 runs: from 8 s (24 atoms, 18 k-points) to 19 s (32 atoms, 3×3×3 k-mesh) on 16 vCPUs (AMD EPYC), summing to 8.0 min.", "r²SCAN DFPT permittivity and Born charges with their ground state (4 atoms, 245 k-points, 700-point k-mesh for the density and further k-points of its own for the field's response): 35 s on 4 vCPUs (AMD EPYC).", "phono3py and FourPhonon, phonon Boltzmann transport with three-phonon scattering and randomly sampled four-phonon processes, after a fit of force constants to given forces (4 atoms, 3,757 three-phonon q-points): 2.8 min on 16 vCPUs (AMD EPYC).", "Together these used 4.8 vCPU-hours."]}}